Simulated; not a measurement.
{"fragment": "HCOOH", "formula": "CH2O2", "face": "Mo(110)", "about": "Part of a network of reactions for the thermal atomic layer deposition of Mo on itself. The slab was cut from the crystal at rev-vdW-DF2's lattice (a = 3.149 Å), and is 6.7 Å thick, with its lowest 50% of atoms held. In rev-vdW-DF2's tests of this slab with Cl, CO and an adatom, a finer k-mesh than the energies' moved an energy of adsorption by up to 0.03 eV (1.5%), a wider cell (where the site was the same) by 0.02 eV (0.8%), and more held layers by 0.02 eV (0.9%), where the percentages are of those energies' mean size. ", "method": "Plane-wave PAW DFT. rev-vdW-DF2 made the structures and vibrations, from starts that learned potentials proposed, and r²SCAN+rVV10, optB88-vdW and RPBE are single points on those structures. optB88-vdW is close kin to rev-vdW-DF2, so their agreement shows little, and RPBE has no dispersion, so it binds large fragments too weakly. A star marks what is adsorbed. Each fragment is alone in its cell on a clean face, where a film that grows is crowded and rough. Energies are electronic, with no zero-point energy unless they say so. The slab is Mo64, with its lowest 32 atoms held, in a cell of 1.12 nm² by 22.5 Å, with a dipole correction. Its k-mesh is 2×2 shifted for structures and 3×3 for energies, which are extrapolated from a Gaussian smearing of 0.2 eV. Each energy had a search for lower electronic states. rev-vdW-DF2's also tested for a magnet, and the other methods have spin only where it found one. Free molecules and solids were relaxed in rev-vdW-DF2 too, in cells and meshes of their own, and each method has one cutoff for them and the slab. Atoms count as bonded within 1.22 times the sum of their covalent radii plus 0.1 Å, and hollows of different stacking aren't told apart. Wavenumbers are with the slab held still, so by the reduced mass the stretch of a bond to one of its atoms is too low, by up to about half where that atom is much the lighter.", "search": "The learned potential PET-MAD relaxed 112 starts, which were made by docking it at random sites. It then tried 64 changes to the lowest. Another learned potential relaxed 144 more starts. DFT relaxed 5 of the proposed structures.", "known_errors": ["Against 9 binding energies of H, O and small molecules on Ru, Rh and Ir, derived from measurements, the mean absolute error was 0.33 eV (29% of the mean size) in rev-vdW-DF2, 0.49 (43%) in r²SCAN+rVV10, 0.33 (29%) in optB88-vdW and 0.29 (25%) in RPBE. In rev-vdW-DF2, all of them were too strong. RPBE's error is mostly that of NH₃ and two alkanes, which it binds too weakly or not at all. In rev-vdW-DF2, 7 differences between them of over 0.2 eV (0.61 on average) were 25% off, and 100% had the right sign. So rev-vdW-DF2 missed our pass mark (0.2 eV and 25%, with differences under 50% off and 85% right in sign). Trends between faces are barely tested. No measured case had a halogen, a precursor or a large ligand, or was on Mo or a compound.", "A random 75 early fragments were searched again, about three times as hard and from another seed. In rev-vdW-DF2 that found a state over 0.1 eV lower (3% of a mean formation energy) in 6 of them, by at most 0.8 eV. The larger ones among them had had about 50 to 65 starts on PET-MAD, where later ones have 112."], "first_starts_that_became_something_else_on_PET-MAD": {"HCO* + OH*": 4}, "adsorption_energy_eV": {"reaction": "HCOOH(g) → HCOOH*", "rev-vdW-DF2": -1.69, "r²SCAN+rVV10": -1.93, "optB88-vdW": -1.72, "RPBE": -0.67, "range": "1.26 eV, 84% of their mean size (0.24 eV without RPBE)", "signs": "agree"}, "formation_energy_eV": {"reaction": "2 H2O(g) + CH4(g) → HCOOH* + 3 H2(g)", "rev-vdW-DF2": 0.28, "r²SCAN+rVV10": 0.32, "optB88-vdW": 0.18, "RPBE": 1.46, "range": "1.28 eV, 229% of their mean size (0.14 eV without RPBE)", "signs": "agree"}, "desorption": {"about": "Whole, by detailed balance with an ideal gas, assuming that every collision sticks with no barrier, on 15 sites a nm². It may react sooner. The adsorbate's atoms vibrate harmonically on a rigid slab, with imaginary modes and those under 50 cm⁻¹ raised to that, which understates the entropy of what is loosely bound.", "°C": [200, 300, 400], "rev-vdW-DF2_zero_point_change_on_adsorbing_eV": 0.0, "free_energy_of_adsorption_at_10_Pa_eV": {"rev-vdW-DF2": [-0.37, -0.1, 0.17], "r²SCAN+rVV10": [-0.61, -0.34, -0.07], "optB88-vdW": [-0.4, -0.13, 0.14], "RPBE": [0.65, 0.92, 1.19]}, "log10_rate_constant_per_s": {"rev-vdW-DF2": [0.1, 3.2, 5.3], "r²SCAN+rVV10": [-2.5, 1.0, 3.5], "optB88-vdW": [-0.2, 2.9, 5.0], "RPBE": [11.0, 12.1, 12.9], "range": [13.5, 11.1, 9.4], "range_without_RPBE": [2.6, 2.2, 1.8]}}, "in_rev-vdW-DF2": {"bonded": "O to 2 Mo; C to 1 Mo; O to 1 Mo", "bonds_to_the_slab_Å": {"O1–Mo(s)": [2.15, 2.17], "C2–Mo(s)": [2.2], "O4–Mo(s)": [2.23]}, "own_bonds_Å": {"O1–C2": 1.42, "C2–H3": 1.1, "C2–O4": 1.47, "O4–H5": 0.98}, "bader_charge_e": -0.99, "bader_charges_e": {"O1": -1.09, "C2": 0.58, "H3": 0.05, "O4": -1.08, "H5": 0.56}, "work_function_eV": {"clean": 4.84, "with_it": 4.44}, "d_band_centre_of_the_bonded_atoms_when_clean_eV": -0.21, "largest_move_of_a_slab_atom_Å": 0.16, "wavenumbers_cm-1": "129 164 239 317 359 458 477 555 799 860 1077 1188 1256 2944 3484", "poses_and_their_eV_above_it_on_the_structures_mesh": [["O to 2 Mo; C to 1 Mo; O to 1 Mo", 0.0], ["O to 2 Mo; C to 1 Mo; O to 1 Mo", 0.09], ["O to 2 Mo; C to 3 Mo; O to 1 Mo", 0.12]], "structure_Å": "O1 0.00 0.00 1.63; C2 1.33 0.39 1.94; H3 1.33 0.99 2.86; O4 2.13 -0.82 2.19; H5 1.61 -1.47 2.71; Mo(s) -0.93 1.20 0.09; Mo(s) -0.01 -1.42 0.02; Mo(s) 1.91 1.27 0.01; Mo(s) 2.80 -1.39 0.15"}, "run_times": ["a search for a fragment's poses with the learned potential PET-MAD (69 atoms): 295 s on 16 vCPUs (AMD EPYC).", "relaxations with a learned potential, and not DFT (69 atoms): 6 s on one shared H100.", "rev-vdW-DF2 relaxation of a slab, 6 runs (64 to 69 atoms): 29 to 165 s each on 16 vCPUs (AMD EPYC).", "rev-vdW-DF2 single point on a slab, with a search for lower electronic states, 3 runs (64 to 69 atoms): 19 to 326 s each on 16 vCPUs (AMD EPYC).", "r²SCAN+rVV10 single point on a slab, with a search for lower electronic states, 2 runs (64 to 69 atoms): 123 to 203 s each on 16 vCPUs (AMD EPYC).", "optB88-vdW single point on a slab, with a search for lower electronic states, 2 runs (64 to 69 atoms): 37 to 63 s each on 16 vCPUs (AMD EPYC).", "RPBE single point on a slab, with a search for lower electronic states, 2 runs (64 to 69 atoms): 32 to 53 s each on 16 vCPUs (AMD EPYC).", "rev-vdW-DF2 force constants of an adsorbate by finite differences in the DFT code (69 atoms): 535 s on 16 vCPUs (AMD EPYC)."]}